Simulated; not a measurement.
{"material": "amorphous Co₈₆Zr₈B₆", "nominal_atomic_percent": {"B": 6.0, "Co": 86.0, "Zr": 8.0}, "how_its_cells_were_made": "The learned potential PET-OMat-S 1.0 cooled 4 melts of about 100 atoms (starting temperature 2900 to 3500 K) at 79 to 97 K/ps, with its pressure corrected to DFT's, to 45% of their starting temperature, and then to 300 K in a few ps. VASP, in r²SCAN at one k-point, with collinear spin from a ferromagnetic start, then relaxed each glass's atoms and volume at 0 K. So fast a quench leaves more disorder than a real glass has, and the composition may really crystallise or unmix.", "cell": "Number 3 of 4. One cell's values scatter about the glass's.", "atoms_in_the_cell": {"B": 6, "Co": 86, "Zr": 8}, "structure": {"method": "A learned potential's quench, relaxed in r²SCAN by VASP.", "cubic_cell_side_angstrom": 10.469, "positions_angstrom": {"B": [[9.8, 0.07, 3.9], [1.23, 8.17, 1.97], [1.94, 2.32, 3.06], [4.97, 9.78, 7.72], [7.45, 1.82, 9.93], [10.29, 5.24, 4.69]], "Co": [[10.02, 8.5, 3.29], [5.46, 5.21, 7.42], [5.2, 2.36, 4.76], [10.18, 6.84, 1.34], [6.62, 7.94, 10.06], [4.88, 6.99, 5.06], [3.49, 0.94, 3.7], [2.81, 2.58, 5.44], [8.23, 8.0, 1.51], [2.27, 9.26, 0.09], [4.42, 4.62, 5.4], [5.95, 8.89, 1.68], [5.11, 7.61, 8.17], [3.06, 2.27, 1.36], [6.73, 0.89, 6.18], [8.19, 1.83, 7.78], [3.01, 4.14, 7.32], [0.92, 1.28, 4.56], [3.22, 5.8, 3.37], [9.03, 5.64, 6.41], [5.85, 5.68, 9.61], [0.51, 9.42, 8.8], [8.78, 6.43, 3.74], [8.47, 7.91, 5.57], [2.83, 7.82, 8.84], [6.17, 0.32, 3.18], [5.52, 1.92, 0.24], [4.38, 7.39, 0.27], [7.93, 9.95, 4.67], [9.11, 1.31, 5.58], [3.35, 8.68, 2.04], [9.76, 7.76, 7.55], [4.67, 9.34, 4.18], [3.26, 6.48, 6.77], [2.56, 1.91, 7.78], [8.37, 10.16, 2.39], [7.42, 2.07, 4.08], [7.51, 2.06, 1.7], [0.77, 3.7, 3.73], [3.82, 8.73, 6.44], [3.52, 5.64, 9.09], [4.4, 0.62, 6.23], [0.31, 2.76, 8.89], [0.22, 7.06, 5.41], [5.0, 2.8, 7.01], [4.45, 3.38, 9.2], [4.8, 9.6, 9.85], [5.27, 2.4, 2.44], [7.08, 3.55, 6.16], [10.21, 9.28, 0.72], [7.1, 10.42, 0.24], [0.42, 0.76, 7.33], [0.59, 7.35, 9.76], [9.58, 1.95, 3.17], [8.73, 3.96, 4.54], [9.21, 0.48, 9.24], [6.63, 6.33, 1.4], [1.52, 8.41, 6.98], [6.21, 8.87, 6.07], [6.88, 9.62, 8.38], [8.72, 9.87, 7.08], [0.34, 4.89, 10.34], [6.89, 6.03, 5.66], [10.46, 9.53, 5.49], [2.24, 3.53, 9.86], [1.81, 4.52, 1.78], [4.88, 7.12, 2.76], [5.72, 1.15, 8.49], [1.17, 0.87, 9.93], [0.62, 2.67, 1.1], [3.47, 3.57, 3.46], [7.4, 7.35, 7.65], [9.46, 1.1, 0.9], [2.89, 10.12, 8.21], [4.37, 0.22, 1.53], [8.76, 8.63, 9.49], [6.79, 3.98, 0.61], [0.86, 6.22, 3.2], [6.78, 3.48, 8.74], [2.02, 5.15, 5.22], [2.18, 6.69, 0.93], [6.9, 7.96, 3.74], [2.23, 0.04, 5.89], [3.48, 1.17, 9.88], [9.0, 4.06, 7.95], [8.93, 3.13, 10.15]], "Zr": [[0.25, 3.2, 6.23], [0.93, 5.69, 7.88], [1.3, 0.16, 2.24], [9.27, 4.41, 2.02], [2.26, 8.17, 4.32], [4.26, 4.72, 1.08], [8.5, 5.91, 9.63], [6.33, 4.68, 3.49]]}}, "density": {"method": "The volume that VASP's r²SCAN gave after the learned potential's quench.", "known_error": "Against 31 measured amorphous metals it was 3% high on average, and its root-mean-square error in a change was 9%.", "g_per_cm3": 8.49}}